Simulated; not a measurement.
{"fragment": "MoCl", "formula": "MoCl", "face": "Mo(111)", "about": "Part of a network of reactions for the thermal atomic layer deposition of Mo on itself. The slab was cut from the crystal at rev-vdW-DF2's lattice (a = 3.149 Å), and is 9.7 Å thick, with its lowest 50% of atoms held. In rev-vdW-DF2 its surface energy is 8% above that of the lowest face that was tried, (110). In rev-vdW-DF2's tests of this slab with Cl, CO and an adatom, a finer k-mesh than the energies' moved an energy of adsorption by up to 0.03 eV (1.5%), a wider cell (where the site was the same) by 0.010 eV (0.6%), and more held layers by 0.06 eV (3.7%), where the percentages are of those energies' mean size.", "method": "Plane-wave PAW DFT. rev-vdW-DF2 made the structures and vibrations, from starts that learned potentials proposed, and r²SCAN+rVV10, optB88-vdW and RPBE are single points on those structures. optB88-vdW is close kin to rev-vdW-DF2, so their agreement shows little, and RPBE has no dispersion, so it binds large fragments too weakly. A star marks what is adsorbed. Each fragment is alone in its cell on a clean face, where a film that grows is crowded and rough. Energies are electronic, with no zero-point energy unless they say so. The slab is Mo84, with its lowest 42 atoms held, in a cell of 1.20 nm² by 25 Å, with a dipole correction. Its k-mesh is 2×2 shifted for structures and 3×3 shifted for energies, which are extrapolated from a Gaussian smearing of 0.2 eV. Each energy had a search for lower electronic states. rev-vdW-DF2's also tested for a magnet, and the other methods have spin only where it found one. Free molecules and solids were relaxed in rev-vdW-DF2 too, in cells and meshes of their own, and each method has one cutoff for them and the slab. Atoms count as bonded within 1.22 times the sum of their covalent radii plus 0.1 Å, and hollows of different stacking aren't told apart. Wavenumbers are with the slab held still, so by the reduced mass the stretch of a bond to one of its atoms is too low, by up to about half where that atom is much the lighter.", "search": "The learned potential PET-MAD relaxed 40 starts, which were made by docking it at random sites. It then tried 16 changes to the lowest. Another learned potential relaxed 48 more starts. DFT relaxed 2 of the proposed structures.", "known_errors": ["Against 9 binding energies of H, O and small molecules on Ru, Rh and Ir, derived from measurements, the mean absolute error was 0.33 eV (29% of the mean size) in rev-vdW-DF2, 0.49 (43%) in r²SCAN+rVV10, 0.33 (29%) in optB88-vdW and 0.29 (25%) in RPBE. In rev-vdW-DF2, all of them were too strong. RPBE's error is mostly that of NH₃ and two alkanes, which it binds too weakly or not at all. In rev-vdW-DF2, 7 differences between them of over 0.2 eV (0.61 on average) were 25% off, and 100% had the right sign. So rev-vdW-DF2 missed our pass mark (0.2 eV and 25%, with differences under 50% off and 85% right in sign). Trends between faces are barely tested. No measured case had a halogen, a precursor or a large ligand, or was on Mo or a compound.", "In all 26 whole reactions that were checked against tabulated enthalpies (of metal halides, carbonyls and RuO₄), all four methods put the way from the gaseous precursor to the film too far uphill, by a mean 1.6 to 1.9 eV a molecule (47% to 57% of the mean size). Their spread doesn't show this error, and how it's shared among the steps is unknown.", "A random 75 early fragments were searched again, about three times as hard and from another seed. In rev-vdW-DF2 that found a state over 0.1 eV lower (3% of a mean formation energy) in 6 of them, by at most 0.8 eV. The larger ones among them had had about 50 to 65 starts on PET-MAD, where later ones have 112."], "first_starts_that_became_something_else_on_PET-MAD": {"Mo* + Cl*": 2}, "formation_energy_eV": {"reaction": "Mo(solid) + HCl(g) → MoCl* + 0.5 H2(g)", "rev-vdW-DF2": -2.07, "r²SCAN+rVV10": -2.24, "optB88-vdW": -2.13, "RPBE": -1.78, "range": "0.46 eV, 22% of their mean size (0.17 eV without RPBE)", "signs": "agree"}, "in_rev-vdW-DF2": {"bonded": "Mo to 7 Mo; Cl to 1 Mo", "bonds_to_the_slab_Å": {"Mo1–Mo(s)": [2.46, 2.63, 2.65, 2.74, 3.04, 3.04, 3.04], "Cl2–Mo(s)": [2.5]}, "own_bonds_Å": {"Mo1–Cl2": 2.46}, "bader_charge_e": -0.46, "bader_charges_e": {"Mo1": 0.15, "Cl2": -0.61}, "work_function_eV": {"clean": 4.27, "with_it": 4.49}, "d_band_centre_of_the_bonded_atoms_when_clean_eV": -0.17, "largest_move_of_a_slab_atom_Å": 0.13, "wavenumbers_cm-1": "57 113 124 161 194 291", "structure_Å": "Mo1 0.00 0.00 0.89; Cl2 -1.24 -1.38 2.50; Mo(s) -0.02 -0.03 -1.56; Mo(s) 0.83 -2.46 -0.69; Mo(s) 1.71 1.96 -0.69; Mo(s) -2.55 0.47 -0.70; Mo(s) -1.72 -1.99 0.13; Mo(s) 2.47 -0.46 0.07; Mo(s) -0.81 2.37 0.07"}, "run_times": ["a search for a fragment's poses with the learned potential PET-MAD (86 atoms): 90 s on 16 vCPUs (AMD EPYC).", "relaxations with a learned potential, and not DFT (86 atoms): 5 s on one shared H100.", "rev-vdW-DF2 relaxation of a slab, 3 runs (84 to 86 atoms): 71 to 433 s each on 16 vCPUs (Intel Xeon).", "rev-vdW-DF2 single point on a slab, with a search for lower electronic states, 3 runs (84 to 86 atoms): 55 to 929 s each on 16 vCPUs (AMD EPYC, Intel Xeon).", "r²SCAN+rVV10 single point on a slab, with a search for lower electronic states, 2 runs (84 to 86 atoms): 183 to 670 s each on 16 vCPUs (AMD EPYC, Intel Xeon).", "optB88-vdW single point on a slab, with a search for lower electronic states, 2 runs (84 to 86 atoms): 81 to 218 s each on 16 vCPUs (Intel Xeon).", "RPBE single point on a slab, with a search for lower electronic states, 2 runs (84 to 86 atoms): 128 to 168 s each on 16 vCPUs (Intel Xeon).", "rev-vdW-DF2 force constants of an adsorbate by finite differences in the DFT code (86 atoms): 314 s on 16 vCPUs (AMD EPYC)."]}